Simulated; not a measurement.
{"step": "HCOO* → HCO* + O*", "face": "W(110)", "about": "Part of a network of reactions for the thermal atomic layer deposition of W on itself. The slab was cut from the crystal at rev-vdW-DF2's lattice (a = 3.172 Å), and is 6.7 Å thick, with its lowest 50% of atoms held. In rev-vdW-DF2's tests of this slab with Cl, CO and an adatom, a finer k-mesh than the energies' moved an energy of adsorption by up to 0.04 eV (2.1%), a wider cell (where the site was the same) by 0.010 eV (0.5%), and more held layers by 0.02 eV (0.8%), where the percentages are of those energies' mean size.", "method": "Plane-wave PAW DFT in our DFT code. rev-vdW-DF2 made the structures and vibrations, from starts that learned potentials proposed, and r²SCAN+rVV10, optB88-vdW and RPBE are single points on those structures. optB88-vdW is close kin to rev-vdW-DF2, so their agreement shows little, and RPBE has no dispersion, so it binds large fragments too weakly. A star marks what is adsorbed. Each fragment is alone in its cell on a clean face, where a film that grows is crowded and rough. Energies are electronic, with no zero-point energy unless they say so. The slab is W64, with its lowest 32 atoms held, in a cell of 1.14 nm² by 22.5 Å, with a dipole correction. Its k-mesh is 3×3 for structures and 3×3 for energies, which are extrapolated from a Gaussian smearing of 0.2 eV. Each energy had a search for lower electronic states. rev-vdW-DF2's also tested for a magnet, and the other methods have spin only where it found one. Wavenumbers are with the slab held still, so by the reduced mass the stretch of a bond to one of its atoms is too low, by up to about half where that atom is much the lighter. Reactants and products are each at their lowest found, and apart, from runs that aren't among those timed here. Atoms count as bonded within 1.22 times the sum of their covalent radii plus 0.1 Å, and hollows of different stacking aren't told apart.", "search": "The learned potential PET-MAD began 18 scans and 40 guesses with the bonds half made, and refined the lowest, which it also tried at 24 other places. Another learned potential climbed from 32 copies of the lowest tops. DFT tried 2 of the lowest paths, and a lower one may exist. Moves between sites and conformers are taken to be faster than the step. One calculator jumped between all these structures, which is the likely cause of any warning on its trajectory's energy.", "known_errors": ["Against 15 barriers of small molecules on Ru, Rh, Ir and NiAl, derived from measurements (three are those of functionals that match molecular beams, one of them RPBE), the mean absolute error was 0.41 eV (46% of the mean size) in rev-vdW-DF2, 0.50 (55%) in r²SCAN+rVV10, 0.35 (39%) in optB88-vdW and 0.16 (18%) in RPBE. On average rev-vdW-DF2 put the 7 from the gas 0.56 eV (77%) too low, the 5 splittings on the surface 0.29 eV (31%) too low and the 3 recombinations 0.28 eV (22%) too high. In rev-vdW-DF2, 29 differences between them of over 0.2 eV (0.87 on average) were 58% off, and 86% had the right sign. So rev-vdW-DF2 missed our pass mark (0.2 eV and 25%, with differences under 50% off and 85% right in sign). RPBE met it. Trends between faces are barely tested. No measured case had a halogen, a precursor or a large ligand, or was on Mo or a silicide.", "A random 162 steps were searched again on PET-MAD alone, about three times as hard and from another seed. In rev-vdW-DF2 its top was over 0.1 eV lower (about 14% of a typical barrier) in 24, and that much higher in 11. Only 10 of the lower ones were converged saddles that lead to the products, and those were at most 0.5 eV lower.", "As a test of the program alone, VASP made r²SCAN+rVV10 single points on the same structures for 1099 steps of smaller fragments without spin. Its barriers differed from our DFT code's by a mean 0.004 eV (0.6% of their mean size), and by at most 0.03."], "outcome": "The top is a saddle that was converged on DFT's forces, with a negative curvature along its mode. DFT relaxations from its two sides gave the structures before and after it. Those could stop at 0.05 eV/Å, so either may be a shelf and no true minimum. The saddle's mode hardly changes the reacting C–O distance, so it's mainly another motion, such as a turn, a slide or an approach to the slab.", "top_above_the_reactants_eV": {"rev-vdW-DF2": 0.19, "r²SCAN+rVV10": 0.24, "optB88-vdW": 0.17, "RPBE": 0.12, "range": "0.12 eV, 67% of their mean size (0.07 eV without RPBE)"}, "reaction_energy_eV": {"rev-vdW-DF2": -1.67, "r²SCAN+rVV10": -1.82, "optB88-vdW": -1.65, "RPBE": -1.67, "range": "0.17 eV, 10% of their mean size (0.17 eV without RPBE)", "signs": "agree"}, "rates": {"about": "By transition-state theory, at kT/h over the highest in free energy of the top and the two sides, with no tunnelling, diffusion or count of equivalent paths. Where two fragments meet, a constant is per site, and is to be multiplied by both coverages. The adsorbate's atoms vibrate harmonically on a rigid slab, with imaginary modes and those under 50 cm⁻¹ raised to that, which understates the entropy of what is loosely bound.", "°C": [200, 300, 400], "forward": {"rev-vdW-DF2_zero_point_change_to_the_top_eV": -0.03, "rev-vdW-DF2_prefactor_over_the_top_at_300_°C_per_s": "7.5e+12", "log10_rate_constant_per_s": {"rev-vdW-DF2": [11.1, 11.5, 11.7], "r²SCAN+rVV10": [10.6, 11.0, 11.3], "optB88-vdW": [11.4, 11.7, 11.9], "RPBE": [11.9, 12.1, 12.2], "range": [1.3, 1.1, 0.9], "range_without_RPBE": [0.8, 0.7, 0.6]}}, "backward": {"rev-vdW-DF2_zero_point_change_to_the_top_eV": 0.03, "rev-vdW-DF2_prefactor_over_the_top_at_300_°C_per_s": "5.7e+12", "log10_rate_constant_per_s": {"rev-vdW-DF2": [-7.4, -3.9, -1.4], "r²SCAN+rVV10": [-9.6, -5.7, -3.0], "optB88-vdW": [-6.9, -3.5, -1.1], "RPBE": [-6.7, -3.3, -0.9], "range": [2.9, 2.4, 2.1], "range_without_RPBE": [2.7, 2.2, 1.9]}}}, "in_rev-vdW-DF2": {"apart": {"HCOO*": "O to 2 W (×2); C to 2 W", "HCO*": "C to 3 W; O to 2 W", "O*": "O to 3 W"}, "along_the_path": {"before": {"eV_against_the_top_on_the_structures_mesh": -0.19, "parting_C2–O4_Å": 1.45, "bonded": "O to 2 W (×2); C to 2 W"}, "top": {"eV_against_the_top_on_the_structures_mesh": 0.0, "parting_C2–O4_Å": 1.5, "bonded": "O to 1 W; C to 1 W; O to 2 W"}, "after": {"eV_against_the_top_on_the_structures_mesh": -1.79, "parting_C2–O4_Å": 3.18, "bonded": "O to 2 W; C to 3 W; O to 3 W"}}, "at_the_top": {"bonds_to_the_slab_Å": {"O1–W(s)": [1.99], "C2–W(s)": [2.2], "O4–W(s)": [2.11, 2.12]}, "own_bonds_Å": {"O1–C2": 1.38, "C2–H3": 1.1, "C2–O4": 1.5}, "bader_charge_e": -1.46, "bader_charges_e": {"O1": -1.07, "C2": 0.59, "H3": 0.07, "O4": -1.05}, "work_function_eV": {"clean": 5.02, "with_it": 4.98}, "d_band_centre_of_the_bonded_atoms_when_clean_eV": 0.0, "largest_move_of_a_slab_atom_Å": 0.18, "wavenumbers_cm-1": "43 145 231 385 449 471 583 632 945 1089 1221 2960", "structure_Å": "O1 0.00 0.00 1.99; C2 -0.54 1.27 1.92; H3 -0.54 1.78 2.90; O4 -1.97 1.11 1.50; W(s) 0.72 -0.37 0.17; W(s) -0.16 2.34 0.03; W(s) -3.00 2.27 0.05; W(s) -2.12 -0.41 0.05"}}, "doubts": ["Some of these results are doubtful; see the notes after them."], "notes_on_the_results": {"doubts": ["On a rigid slab the saddle has no imaginary mode, so its lowest one is left out of the rates."]}, "run_times": ["a search for a fragment's poses with the learned potential PET-MAD (68 atoms): 204 s on 16 vCPUs (AMD EPYC).", "a search for a step's saddles with the learned potential PET-MAD (68 atoms): 548 s on 16 vCPUs (AMD EPYC).", "rev-vdW-DF2 search for a saddle and its ends in our DFT code, with the learned potential PET-MAD choosing the steps (68 atoms): 2,288 s on 16 vCPUs (AMD EPYC).", "rev-vdW-DF2 relaxation of a slab in our DFT code (64 atoms): 78 s on 16 vCPUs (Intel Xeon).", "rev-vdW-DF2 single point on a slab in our DFT code, with a search for lower electronic states, 3 runs (64 to 68 atoms): 35 to 425 s each on 16 vCPUs (AMD EPYC).", "r²SCAN+rVV10 single point on a slab in our DFT code, with a search for lower electronic states, 2 runs (64 to 68 atoms): 196 to 228 s each on 16 vCPUs (Intel Xeon).", "optB88-vdW single point on a slab in our DFT code, with a search for lower electronic states, 2 runs (64 to 68 atoms): 75 to 97 s each on 16 vCPUs (AMD EPYC, Intel Xeon).", "RPBE single point on a slab in our DFT code, with a search for lower electronic states, 2 runs (64 to 68 atoms): 36 to 41 s each on 16 vCPUs (AMD EPYC).", "searches for saddles and their ends with a learned potential, and not DFT (68 atoms): 16 s on one shared H100.", "rev-vdW-DF2 force constants of an adsorbate by finite differences in our DFT code (68 atoms): 670 s on 16 vCPUs (AMD EPYC)."]}